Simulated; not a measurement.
{"formula": "PuCdBiSb", "space_group": "Pmmm", "property": "magnetic ground state among collinear orders", "method": {"name": "r²SCAN+rVV10", "program": "dft", "known_error": "On compounds of Ce, Yb and the actinides in our tests, it told rightly whether a magnet has a net moment or is an antiferromagnet in 29 of 41, and gave moments to 30 of 43 that have no magnetic order."}, "notes": ["The moments are spins alone, and a site's is that within a sphere whose radius is about 0.4 of its atom's shortest bond.", "The values with spin–orbit coupling rest on a further run, with no atom moved and the spins started along c. All the others leave it out. A small change in an actinide's spin doesn't show that the coupling matters little.", "A partly filled 5f shell has several states in r²SCAN, and a calculation can end in one that is up to 0.1 eV per atom above the lowest, with another gap and another ranking of the magnetic orders. In our tests, r²SCAN's volumes for metals with moments on plutonium ran from 6% too small to 10% too large.", "The moments on plutonium are the spins alone, without the orbital moment, which opposes the spin and is usually as large or larger. The real moments on plutonium, and their order, may be quite different, and in many such metals they vanish. With five 5f electrons plutonium's real moment is about 1 μB at most, and with six it is zero, so a larger spin here doesn't mean a larger real moment.", "The fillings of the 5f orbitals in these states weren't compared, so some of the difference between them may not be a coupling of the spins.", "DFT can miss strong correlation in the 5f bands of plutonium, so the real states at the Fermi level may be quite different.", "r²SCAN+rVV10 can give a metal moments that are too large, or that the real one lacks, and can choose the wrong order."], "caution": "Some of these results are doubtful; see the notes after them.", "values": {"magnetic_order": "antiferromagnetic", "kind_of_order_is_decided_in_this_method": true, "net_moment_μB_per_formula_unit": 0.0, "site_moments_μB": {"Pu": [5.27, -5.27]}, "with_spin_orbit": {"sizes_of_spin_moments_μB": {"Pu": 5.04}}, "without_it_on_the_same_k_points": {"sizes_of_spin_moments_μB": {"Pu": 5.25}}, "list_of_orders": [{"order": "spins opposed in all of the Pu–Pu pairs at 4.30 Å, none at 4.77 Å and none at 5.08 Å", "energy_meV_per_magnetic_atom": -84}, {"order": "the ground state's order (spins opposed in none of the Pu–Pu pairs at 4.30 Å, all at 4.77 Å and all at 5.08 Å)", "energy_meV_per_magnetic_atom": -83}, {"order": "spins opposed in none of the Pu–Pu pairs at 4.30 Å, all at 4.77 Å and none at 5.08 Å", "energy_meV_per_magnetic_atom": -32}, {"order": "spins opposed in none of the Pu–Pu pairs at 4.30 Å, none at 4.77 Å and all at 5.08 Å", "energy_meV_per_magnetic_atom": -24}, {"order": "parallel spins", "energy_meV_per_magnetic_atom": 0}]}, "structure": {"cell": {"a": 4.293, "b": 4.843, "c": 4.992}, "sites": [["Pu", "1a", 0, 0, 0], ["Cd", "1g", 0, 0.5, 0.5], ["Bi", "1d", 0.5, 0, 0.5], ["Sb", "1f", 0.5, 0.5, 0]], "relaxed_in": "r²SCAN+rVV10", "starting_structure": "a calculated one from the Alexandria database"}, "ground_state": {"method": "r²SCAN+rVV10", "program": "dft", "energy_above_hull_meV_per_atom": 7}, "notes_on_the_results": {"notes": ["By their coarse meshes of k-points, the list's energies can be several meV off.", "Spins are parallel out to 4.29 Å, and opposed in all of the Pu–Pu pairs at 4.84 Å and in all at 4.99 Å. The spins form alternating (011) layers, 3.5 Å apart.", "This is the lowest state found from eight collinear starts. The list's distances and energies, per Pu, are from rougher runs with fewer k-points, on the structure relaxed from parallel spins. With the two compared states relaxed and with the full k-points, this state lies 84 meV per Pu below parallel spins. The order that is lowest in the list has no final run to set against this one, so the pattern of the opposed spins is in doubt. The list leaves out further states, from −18.6 up."]}}